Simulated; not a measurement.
{"formula": "Tb4RhIn", "space_group": "F-43m", "property": "electric field gradients and quadrupole couplings", "method": {"name": "r²SCAN", "program": "our DFT code", "known_error": "In our tests on 74 crystals, 83 quadrupole couplings of various elements lay typically 10% from the measured ones, and within 25% four times in five, though small ones can be far off."}, "notes": ["The gradients are for atoms at rest. Vzz is the tensor's principal value of largest size. A coupling is the size of eQVzz/h, for the isotope's tabulated quadrupole moment Q (Stone, IAEA, INDC(NDS)-0833, 2021). A site's number counts its element's sites in the structure's order.", "Spin–orbit coupling is left out, which can move the gradients at and beside In. In our tests it moved some heavy elements' by next to nothing, and Bi's in Bi₂Se₃ by over half.", "In our tests on five metals of lanthanides with 4f in the core, each relaxed in both codes, our DFT code's and VASP's gradients at atoms other than the lanthanide and Pt differed by up to a quarter, and small ones and their asymmetries by more.", "Any hyperfine field from the 4f moments of Tb is left out.", "The remaining notes are on the crystal's structure and ground state.", "Tb is calculated as trivalent, with its 4f electrons held in the core, so their moment and levels are left out. Its PAW file is pslibrary's, regenerated with an added f projector that was set by agreement with VASP."], "caution": "Some of these results are doubtful; see the notes after them.", "structure": {"cell": {"a": 13.645}, "sites": [["Tb", "16e", 0.0992, 0.0992, 0.0992], ["Tb", "24f", 0.3114, 0, 0], ["Tb", "24g", 0.5606, 0.25, 0.25], ["Rh", "16e", 0.8922, 0.8922, 0.8922], ["In", "16e", 0.3324, 0.3324, 0.3324]], "relaxed_in": "r²SCAN", "starting_structure": "a calculated one from the Materials Project"}, "values": {"sites": {"Tb1": {"Vzz_1e21_V_per_m2": null}, "Tb2": {"Vzz_1e21_V_per_m2": null}, "Tb3": {"Vzz_1e21_V_per_m2": null}, "Rh": {"Vzz_1e21_V_per_m2": 10.6, "asymmetry": 0.0}, "In": {"Vzz_1e21_V_per_m2": 10.2, "asymmetry": 0.0, "Vzz_axis": "along ⟨111⟩", "isotope": "115In", "quadrupole_coupling_size_MHz": 190, "highest_NQR_line_MHz": 31.6}}}, "ground_state": {"method": "r²SCAN", "program": "our DFT code", "energy_above_hull_meV_per_atom": 0, "magnetic_order_without_4f_moments": "none"}, "notes_on_the_results": {"notes": ["In 10²¹ V/m², Vzz comes out as −3.51 (asymmetry 0.00) at Tb1, +3.82 (asymmetry 0.83) at Tb2 and −8.18 (asymmetry 0.02) at Tb3. That isn't given as a value, since the 4f electrons are frozen as a round shell, which leaves out their own gradient.", "Among the atoms of In, Vzz lies along 4 different directions.", "By Löwdin's projections, In's p orbital along the axis of Vzz holds 0.72 electrons, and the two across it 0.89 each on average. These counts move charge from anions to cations, so they compare only between sites with like neighbours, and to about 0.03 electron. In our tests an imbalance of under 0.2 electron followed the gradient poorly.", "At Rh, a coarser mesh of k-points may change the gradient by up to a quarter, or by 0.04 × 10²¹ V/m² where it is small.", "Where the asymmetry is near 1, Vzz's sign and axis say little."]}, "run_times": {"this_property": ["Our DFT code, r²SCAN single point with electric field gradients (24 atoms, 7×7×7 k-mesh): 24 s on 16 vCPUs (AMD EPYC).", "Our DFT code, r²SCAN single point with electric field gradients (24 atoms, 5×5×5 k-mesh): 46 s on 4 vCPUs (AMD EPYC).", "Our DFT code, r²SCAN single point (24 atoms, 5×5×5 k-mesh): 65 s on 4 vCPUs (AMD EPYC).", "Together these used 14 vCPU-minutes."]}}